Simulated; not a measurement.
{"formula": "EuCd2Sb2", "space_group": "P-3m1", "property": "Mössbauer parameters", "of": {"nucleus": "151Eu"}, "method": {"name": "r²SCAN+rVV10", "program": "dft", "known_error": "In our tests its isomer shifts missed 26 measured ones by 1.3 mm/s on average, of a range of 14."}, "notes": ["The parameters are for atoms at rest. Velocities are for the γ ray of 21.54 keV. The coupling is eQVzz, for the ground level's tabulated quadrupole moment Q of +903 mb (Stone, IAEA, INDC(NDS)-0833, 2021).", "The isomer shift is against EuF₃, from the density at the nucleus by a straight line that is fitted to the measured shifts of 26 sites. It spreads the shifts of Eu(II) about half as widely again as they are measured. For Eu(III) it has held only in oxides and a fluoride. Beside Cl and Br, r²SCAN left that ion partly divalent, and its shift 4 mm/s too low. We haven't compared this nucleus's calculated couplings with measured ones.", "Spin–orbit coupling is left out, which can move the gradients at and beside Eu and Sb. In our tests it moved some heavy elements' by next to nothing, and Bi's in Bi₂Se₃ by over half.", "The gradients are those of the magnetic state, whose order, uneven filling of the orbitals or slight distortion can give a site a gradient or an asymmetry that the structure's symmetry forbids.", "In a metal, Eu that is really trivalent or of intermediate valence can come out too nearly divalent, with a shift that is several mm/s too low.", "The remaining notes are on the crystal's structure and ground state.", "r²SCAN can make the volume of a compound of divalent Eu 5% too small."], "caution": "The crystal's structure or ground state is in some doubt; see the notes after the results.", "structure": {"cell": {"a": 4.712, "c": 7.613}, "sites": [["Eu", "1a", 0, 0, 0], ["Cd", "2d", "1/3", "2/3", 0.3659], ["Sb", "2d", "1/3", "2/3", 0.756]], "relaxed_in": "r²SCAN+rVV10", "starting_structure": "a calculated one from the Materials Project"}, "values": {"sites": {"Eu": {"isomer_shift_mm_per_s": -11.9, "quadrupole_coupling_mm_per_s": 2.11, "Vzz_1e21_V_per_m2": 1.68, "asymmetry": 0, "Vzz_axis": "along c"}}}, "ground_state": {"method": "r²SCAN+rVV10", "program": "dft", "energy_above_hull_meV_per_atom": 0, "magnetic_order": "ferromagnetic", "kind_of_order_is_decided_in_this_method": false}, "notes_on_the_results": {"notes": ["No hyperfine field is given, since in our tests at Eu and Gd its contact part was 3 to 8 times the whole measured field.", "The remaining notes are on the crystal's structure and ground state.", "The magnetic order is undecided, since the lowest states are too close to rank with confidence.", "r²SCAN puts europium's filled 4f states too high, which often closes a gap, and then makes its magnetic order unreliable. In that functional the crystal's electrons nearly fill whole bands, so the real one may well be a semiconductor.", "Spin–orbit coupling takes the ground state's density of states at the Fermi level from 0.07 to 0.10 per eV per atom.", "r²SCAN+rVV10 can choose the wrong magnetic order in a metal."]}, "run_times": {"this_property": ["r²SCAN+rVV10 single point with electric field gradients, 2 runs (5 atoms, spin-polarised): 37 s (1,728 k-points) and 61 s (3,179 k-points) on 16 vCPUs (AMD EPYC)."]}}